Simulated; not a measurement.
{"formula": "Y2FeAl4Ge2", "space_group": "I4/mmm", "property": "magnetic ordering temperature, exchange couplings and magnons", "method": {"name": "r²SCAN linear response, with a classical Monte Carlo", "program": "The DFT code and UppASD 6.0.2"}, "notes": ["The spins are turned slightly, with all the electrons free to relax, and the energy is mapped on E = −Σ J e·e over pairs of unit vectors, so a positive J favours parallel spins.", "The Curie–Weiss temperature is much rougher than an ordering temperature, and can have the wrong sign where couplings compete.", "A coupling's neighbours are the number of such pairs that an atom of its first site has, on average.", "The remaining notes are on the crystal's structure and ground state.", "r²SCAN can give a metal moments that are too large, or that the real one lacks, and can choose the wrong order."], "caution": "Some of these results are doubtful; see the notes after them.", "structure": {"cell": {"a": 4.13, "c": 19.572}, "sites": [["Y", "4e", 0, 0, 0.1835], ["Fe", "2a", 0, 0, 0], ["Al", "8g", 0, 0.5, 0.0656], ["Ge", "4e", 0, 0, 0.3364]], "relaxed_in": "r²SCAN", "starting_structure": "a calculated one from the Materials Cloud three-dimensional crystals database, as copied in the data set Massive Atomic Diversity"}, "values": {"neel_temperature_K": 257, "mean_field_temperature_K": 466, "curie_weiss_temperature_K": -228, "model_keeps_the_order": true, "magnon_bandwidth_meV": 338, "fastest_magnon_speed_km_per_s": 160, "mean_spins_with_what_they_induce_μB": {"Fe": 0.78}, "chief_couplings": [{"pair": "Fe–Fe", "distance_Å": 4.13, "neighbours": 4, "spins": "opposed", "J_meV": -22.1}, {"pair": "Fe–Fe", "distance_Å": 5.84, "neighbours": 4, "spins": "parallel", "J_meV": 4.1}, {"pair": "Fe–Fe", "distance_Å": 8.26, "neighbours": 4, "spins": "parallel", "J_meV": 2.6}, {"pair": "Fe–Fe", "distance_Å": 10.21, "neighbours": 8, "spins": "half opposed", "J_meV": 0.5}]}, "ground_state": {"method": "r²SCAN", "program": "dft", "energy_above_hull_meV_per_atom": 0, "magnetic_order": "antiferromagnetic"}, "notes_on_the_results": {"notes": ["In this calculation it is a metal.", "All of one atom's couplings add up to: Fe +122 meV. In such a sum each counts as positive where it favours this order. The model fades them out between 12 and 24 Å, and each sum is of the faded ones, though the chief couplings are given whole. In the model, parallel spins lie 90 meV per spin above this order, with the structure held.", "In the model this order is stable against every small turn, so no spiral, canting or other order lies lower.", "In one direction its order has next to no stiffness, since its layers or chains are hardly coupled or since couplings cancel, and a lone layer or chain of such spins never quite orders. So the Monte Carlo's figure is only an estimate: the temperature at which the order spreads across the finite sample that was simulated, or across one of its layers. Whether and where the real crystal orders would depend on its anisotropy and on quantum fluctuations, which are left out.", "The magnons are from linear spin-wave theory without anisotropy. The long waves' speed in the slowest direction couldn't be settled. The higher magnons would be broadened by the electrons' spin flips. The model holds these small moments at a fixed size, so its magnons may be far off.", "The response is on a k-mesh of 288 points, with a smearing of 0.1 eV.", "Moments this small change their size as they turn, which the model leaves out, so the temperatures may be wrong by a factor of two or more.", "A metal's distant couplings converge slowly. In our test on 142 metals of up to 16 atoms, by the force theorem, a k-mesh 1.5 times as fine, with the couplings faded out by 36 Å, changed the mean-field temperature by a median 1%. It changed those stiffnesses and magnon speeds that we would give as values by a median 3%, and one in ten by over 14%, and it reversed the order's stability against small turns in 9 of the metals."]}, "run_times": {"this_property": ["r²SCAN single point (18 atoms, 48 k-points, spin-polarised, light settings): 51 s on 4 vCPUs (Intel Xeon).", "r²SCAN single point with exchange couplings (18 atoms, 288 k-points, spin-polarised): 2.2 min on 16 vCPUs (AMD EPYC).", "UppASD, classical Heisenberg Monte Carlo temperature scan with the model's ground state and spin waves (2 spins and 350 couplings per cell, supercells of some thousands of spins): 5.2 min on 2 vCPUs (AMD EPYC).", "Together these used 49 vCPU-minutes."]}}